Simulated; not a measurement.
{"formula": "Sr7CaCo3Fe5O24", "space_group": "Cm", "property": "magnetic ground state among collinear orders", "method": {"name": "r²SCAN+U (U = 2.3 eV on Co and 2.5 eV on Fe)", "program": "dft", "known_error": "On oxides and halides with a U in our tests, it told rightly whether a magnet has a net moment or is an antiferromagnet in 158 of 184, missed measured ordered moments by 0.3 μB on average, and gave an order to 10 of 11 that really have none. Its competing phases and elements may have used any of our builds. Put on one zero, their energies agreed within 0.13 meV per atom in nine of ten, but about one magnetic run in fifty ended in another state."}, "notes": ["The moments are spins alone, and a site's is that within a sphere whose radius is about 0.4 of its atom's shortest bond.", "A label such as Co1 counts that element's sites, in the structure's order.", "The polarisation is averaged over about 0.1 eV.", "Moments that are too large can reverse the polarisation's sign, as they do in iron."], "caution": "Some of these results are doubtful; see the notes after them.", "values": {"magnetic_order": "ferromagnetic", "kind_of_order_is_decided_in_this_method": true, "net_moment_μB_per_formula_unit": 29.01, "magnetisation_T": 0.75, "site_moments_μB": {"Co1": 2.57, "Co2": 2.48, "Fe1": 3.49, "Fe2": 3.23, "Fe3": 3.37, "Fe4": 3.32, "O1": 0.24, "O2": 0.25, "O6": 0.03, "O7": 0.19, "O8": 0.08, "O9": 0.08, "O10": 0.04, "O11": 0.18, "O13": 0.06, "O14": 0.06}, "spin_polarisation_at_fermi_level_percent": 84, "list_of_orders": [{"order": "parallel spins", "energy_meV_per_magnetic_atom": 0}, {"order": "spins opposed in half of the Co1–Co2 pairs at 3.82 Å, half of the Fe1–Fe4 pairs at 3.82 Å, half of the Fe3–Fe4 pairs at 3.83 Å, none of the Co1–Fe1 pairs at 3.83 Å and none of the Fe2–Fe3 pairs at 3.85 Å", "energy_meV_per_magnetic_atom": 34}, {"order": "spins opposed in none of the Co1–Co2 pairs at 3.82 Å, none of the Fe1–Fe4 pairs at 3.82 Å, none of the Fe3–Fe4 pairs at 3.83 Å, none of the Co1–Fe1 pairs at 3.83 Å and all of the Fe2–Fe3 pairs at 3.85 Å", "energy_meV_per_magnetic_atom": 35}, {"order": "Co opposed to Fe (spins opposed in none of the Co1–Co2 pairs at 3.82 Å, none of the Fe1–Fe4 pairs at 3.82 Å, none of the Fe3–Fe4 pairs at 3.83 Å, all of the Co1–Fe1 pairs at 3.83 Å and none of the Fe2–Fe3 pairs at 3.85 Å)", "energy_meV_per_magnetic_atom": 110}, {"order": "spins opposed in all of the Co1–Co2 pairs at 3.82 Å, all of the Fe1–Fe4 pairs at 3.82 Å, all of the Fe3–Fe4 pairs at 3.83 Å, all of the Co1–Fe1 pairs at 3.83 Å and all of the Fe2–Fe3 pairs at 3.85 Å", "energy_meV_per_magnetic_atom": 330}]}, "structure": {"cell": {"a": 10.854, "b": 10.851, "c": 7.692, "beta": 89.98}, "sites": [["Sr", "2a", -0.0051, 0, -0.0001], ["Sr", "2a", -0.0053, 0, 0.4975], ["Sr", "2a", 0.5, 0, 0], ["Sr", "4b", 0.2479, 0.2522, 0.4976], ["Sr", "4b", 0.2475, 0.2526, 0], ["Ca", "2a", 0.5068, 0, 0.4968], ["Co", "2a", 0.2487, 0, 0.2493], ["Co", "4b", 0.4976, 0.2492, 0.2496], ["Fe", "2a", 0.2484, 0, 0.7472], ["Fe", "2a", 0.7471, 0, 0.2495], ["Fe", "2a", 0.7471, 0, 0.7484], ["Fe", "4b", 0.4975, 0.249, 0.748], ["O", "2a", 0.2471, 0, 0.0159], ["O", "2a", 0.2502, 0, 0.482], ["O", "2a", 0.746, 0, 0.5011], ["O", "2a", 0.7456, 0, -0.0031], ["O", "4b", 0.1242, 0.3797, 0.254], ["O", "4b", 0.1221, 0.3775, 0.745], ["O", "4b", 0.115, 0.1329, 0.2502], ["O", "4b", 0.125, 0.1232, 0.7469], ["O", "4b", 0.3712, 0.122, 0.7481], ["O", "4b", 0.3713, 0.3757, 0.749], ["O", "4b", 0.3809, 0.1313, 0.2495], ["O", "4b", 0.3687, 0.3779, 0.2484], ["O", "4b", 0.4987, 0.2493, -0.0116], ["O", "4b", 0.4968, 0.247, 0.5087]], "relaxed_in": "r²SCAN+U (U = 2.3 eV on Co and 2.5 eV on Fe)", "starting_structure": "a calculated one from the Materials Project"}, "ground_state": {"method": "r²SCAN+U", "program": "dft", "energy_above_hull_meV_per_atom": 33}, "notes_on_the_results": {"notes": ["By their coarse meshes of k-points, the list's energies can be several meV off.", "The pairs that O bridges at over 140° are Co–O–Co at 3.82 Å (179°) and 3.85 Å (180°); Fe–O–Fe at 3.84 Å (178 to 180°); and Co–O–Fe at 3.84 Å (178 to 179°).", "This is the lowest state found from 49 collinear starts. The list's distances and energies, per Co or Fe atom, are from rougher runs with fewer k-points, on the structure relaxed from parallel spins. With the two compared states relaxed and with the full k-points, the best other state (spins opposed in all of the Co1–Co2 pairs at 3.82 Å, none of Fe1–Fe4 at 3.82 Å, none of Fe3–Fe4 at 3.83 Å, all of Co1–Fe1 at 3.83 Å and none of Fe2–Fe3 at 3.85 Å) lies 24 meV per Co or Fe atom higher. The list leaves out further states, from +36 up.", "The best other state, which lay at +36 meV per Co or Fe atom in the rougher runs, has relaxed into a structure that differs from the ground state's by shifts of up to 0.14 Å. A start with parallel spins that is relaxed from there reaches no clearly lower form.", "The electrons with a U may settle in several states, and this is the lowest that a search found in this cell.", "The minority spin has a gap of 0.68 eV, with the Fermi level within 0.05 eV of its lower edge.", "The crystal comes out as a metal with its U, which suits insulators: a U favours moments, and an order of charges or orbitals that would open a gap can be missed."]}}